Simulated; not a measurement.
{"formula": "Bi2Ga4O9", "space_group": "Pbam", "property": "elastic stiffness", "method": {"name": "r²SCAN, from the stresses under strains of about 1% with the atoms relaxed, at 0 K", "program": "dft", "known_error": "In our tests of r²SCAN on semiconductors and insulators without moments, the bulk modulus was typically 6% from the measured one (167 crystals), and the shear modulus 4%, mostly too high (57)."}, "notes": ["The constants are the independent ones, in Voigt's notation, with x along a and y in the plane of a and b.", "The first three moduli are a polycrystal's, as Hill's means of Reuss's and Voigt's bounds, and they give the sound speeds and the Debye temperature. The hydrostatic bulk modulus is a single crystal's, in the limit of zero pressure. The minimum conductivity is Cahill's estimate of what vibrations alone would carry in the same solid fully disordered, at high temperature, and isn't the crystal's.", "An elastically stable crystal can still have unstable vibrations.", "The values leave out spin–orbit coupling.", "The remaining notes are on the crystal's structure and ground state.", "With spin–orbit coupling a gap in r²SCAN is usually too narrow, so it needn't be nearer the real one than the gap without."], "caution": "The crystal's structure or ground state is in some doubt; see the notes after the results.", "structure": {"cell": {"a": 7.965, "b": 8.311, "c": 5.906}, "sites": [["Bi", "4g", 0.1748, 0.3297, 0], ["Ga", "4e", 0, 0, 0.2582], ["Ga", "4h", 0.1492, 0.6632, 0.5], ["O", "2d", 0, 0.5, 0.5], ["O", "4g", 0.1473, 0.0685, 0], ["O", "4h", 0.1321, 0.0927, 0.5], ["O", "8i", 0.1301, 0.7929, 0.2433]], "relaxed_in": "r²SCAN", "starting_structure": "a calculated one from the Materials Project"}, "values": {"bulk_modulus_GPa": 104, "shear_modulus_GPa": 57.4, "young_modulus_GPa": 145, "poisson_ratio": 0.27, "elastically_stable": true, "elastic_constants_GPa": {"C11": 144, "C12": 77.4, "C13": 60.5, "C22": 164, "C23": 70.2, "C33": 222, "C44": 68.3, "C55": 45.3, "C66": 77.3}, "density_g_per_cm3": 7.14, "hydrostatic_bulk_modulus_GPa": 103, "bulk_modulus_bounds_GPa": [103, 105], "shear_modulus_bounds_GPa": [55.2, 59.6], "universal_anisotropy_index": 0.42, "bulk_over_shear_modulus": 1.81, "young_moduli_along_x_y_z_GPa": [104, 115, 184], "linear_compressibilities_along_x_y_z_per_TPa": [4.29, 3.07, 2.37], "longitudinal_sound_speed_km_per_s": 5.03, "transverse_sound_speed_km_per_s": 2.83, "mean_sound_speed_km_per_s": 3.15, "debye_temperature_K": 399, "minimum_lattice_thermal_conductivity_W_per_m_K": 1.1}, "measured": ["The measured bulk modulus is 102 ± 8 GPa, by x-ray diffraction under pressure, on a powder (López-de-la-Torre et al., Journal of Solid State Chemistry, 2009).", "The measured elastic constants include C₁₁ = 143.4 GPa, C₁₂ = 74.2 GPa, C₁₃ = 62.2 GPa, C₃₃ = 224.5 GPa, C₄₄ = 68.4 GPa and C₆₆ = 76.6 GPa, at 295 K, by resonant ultrasound spectroscopy, on a single crystal (Krenzel et al., International Journal of Materials Research, 2012). In this crystal's measurements the axes have been renamed where needed, so that they should be the calculated cell's. The papers may name them otherwise.", "A bulk modulus that is fitted to volumes under pressure depends on how fast the fit lets it rise with pressure, and can be off by several per cent. At room temperature it also tends to lie below its value at 0 K.", "Crystals usually soften as they warm, so a modulus that is measured at room temperature tends to lie below the true one at 0 K."], "ground_state": {"method": "r²SCAN", "program": "dft", "energy_above_hull_meV_per_atom": 0, "magnetic_order": "none"}, "notes_on_the_results": {"notes": ["The remaining notes are on the crystal's structure and ground state.", "The crystal's relaxation began in space group Pnma with 60 atoms in the primitive cell, and ended within 0.03 Å of the higher symmetry of space group Pbam.", "The ground state's band edges weren't searched for again with spin–orbit coupling, so its gap with that may be too wide.", "Without spin–orbit coupling, a wide gap in r²SCAN of an oxide of Bi is typically within about 10% of the measured edge of absorption."]}, "run_times": {"this_property": ["r²SCAN relaxation in a fixed cell for the elastic constants, 7 runs (30 atoms, 48 k-points): from 11 s (1 step) to 31 s (5 steps) on 16 vCPUs (AMD EPYC), summing to 3.0 min."]}}